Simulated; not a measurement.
{"formula": "GeSe2", "space_group": "Fdd2", "property": "a calculation that gave no result", "of": {"calculation": "a search for hops in a learned potential", "settings": {"ion": "Se", "by": "interstitial"}}, "method": {"name": "a search for hops in a learned potential, for the crystal as relaxed in r²SCAN+rVV10", "program": "UPET 0.3.1, and the DFT code"}, "notes": ["The remaining notes are on the crystal's structure and ground state.", "The gap in r²SCAN+rVV10 is typically 20 to 30% too narrow, by our tests."], "caution": "The crystal's structure or ground state is in some doubt; see the notes after the results.", "structure": {"cell": {"a": 12.382, "b": 23.671, "c": 7.163}, "sites": [["Ge", "8a", 0, 0, 0], ["Ge", "16b", 0.1235, 0.1383, -0.0163], ["Se", "16b", 0.0484, 0.0746, 0.2051], ["Se", "16b", 0.0579, 0.1288, 0.6748], ["Se", "16b", 0.0866, 0.2306, 0.0891]], "relaxed_in": "r²SCAN+rVV10", "starting_structure": "a calculated one from the Materials Project"}, "ground_state": {"method": "r²SCAN+rVV10", "program": "dft", "energy_above_hull_meV_per_atom": 11, "magnetic_order": "none"}, "notes_on_the_results": {"notes": ["No barrier is given for interstitial Se, since the search in the learned potential failed to reach the saddle of a hop that may decide the barrier, and a second search, in PET-OMat, gave no sound path either. So DFT had no sound path to calculate. The search ran in the learned potential PET-MAD, in a supercell of 54 atoms that repeats every 12.4 Å, with the crystal's lattice held. The interstitial and its saddles were then relaxed again in a cell of 324 atoms (22.0 Å), whose energies are given. The potential has no notion of charge. The interstitial can rest in several forms. Form A is spread out, with 3 Se atoms off their sites in place of 2, whose sites span 3.81 Å. Form B, which is 0.01 eV higher, is a pair of Se atoms 2.31 Å apart that share one Se3 site. Form C, which is 0.43 eV higher, is at (0.43, 0.06, 0.66), with 1 Ge at 2.35 Å and 1 Se at 2.32 Å. Form D, which is 0.58 eV higher, is at (0.73, 0.03, 0.03), with 1 Se at 2.34 Å. Energies are counted from the interstitial's lowest form. The interstitial's lowest hops are one from form A to form A, in which 5 atoms move, but not in step, by 2.74, 1.39, 1.39, 1.08 and 1.08 Å, with its saddle at 0.79 eV (1.73 in the smaller cell); one from form B to form D, in which 2 atoms move together, by 2.10 and 1.31 Å, at 0.89 eV in the smaller cell; one from form A to form B, in which 2 atoms move together, by 1.66 and 1.06 Å, at 1.13 eV in the smaller cell; one from form C to form D, in which 2 atoms move together, by 3.42 and 1.58 Å, at 1.17 eV in the smaller cell. A saddle that is given only for the smaller cell couldn't be followed into the larger. Of 28 candidate hops, 4 were followed to a saddle. Halfway along, and roughly relaxed by the potential in the smaller cell, 3 hops whose saddles weren't reached lie at 0.62 eV, 0.69 eV and 0.70 eV. The search broke down there, so that is no result. One of their bands had its highest image at 2.96 eV when given up, which is no result either. Every barrier, place, length and energy here, but the perfect crystal's, comes from structures that the learned potential relaxed and DFT didn't. Fixed settings of the search for hops, unless a run says otherwise: BFGS relaxes the defect's forms to 0.015 eV/Å or for 150 steps, whichever comes first. Each hop is first relaxed halfway along, in up to 5 of the roomiest ways past the atoms in between. Only hops that may bear on a barrier, and a few more, get a band, by one of those ways. Another way gets one only if its middle lies below that band's top, so a lower way can be missed. A band starts with 5 to 9 images between its ends, and has springs of 1 eV/Å² and the improved tangent. FIRE moves it to 0.3 eV/Å or for 25 steps, and then, with its top image climbing and looser limits for the others, to 0.04 eV/Å or for 80 steps. A band that passes a resting place is split there. A top image that hasn't settled is then moved on its own, by BFGS. A hop is given up if its ends relax to other places, if over 0.12 eV/Å is left on its top image, or if an atom jumps over 2.2 Å between images. In a larger cell BFGS relaxes each form and saddle to 0.01 eV/Å or for 110 steps, with a saddle kept from moving along its band. Any band still running 120 minutes into the search is stopped, and so is any relaxation at 180 minutes. Within one search, any second potential only recalculates the energies, with no atom moved, and its figures aren't given here.", "The remaining notes are on the crystal's structure and ground state.", "The crystal lies 11 meV per atom above another structure of this formula, one from the Materials Project in space group I-42d."]}, "run_times": {"this_calculation": ["The learned potential PET-MAD, relaxations and nudged elastic bands for an interstitial's hops, then single points of the smaller cell in PET-OMat (55 atoms, at least 4 paths, minima and saddles relaxed again with 325 atoms): 25 min on 16 vCPUs (AMD EPYC).", "The learned potential PET-OMat, relaxations and nudged elastic bands for an interstitial's hops, unfinished (55 atoms): 41 s on 16 vCPUs (AMD EPYC).", "Together these used 7.0 vCPU-hours."]}}